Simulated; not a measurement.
{"formula": "La2GaSn2", "space_group": "C2/m", "property": "optical response and colour of a metal", "method": {"name": "r²SCAN", "program": "dft", "known_error": "In our tests on 21 metals, its reflectance near 633 nm missed the measured one by 4 percentage points in the median, but by 19 to 28 in copper, TiN and AuAl₂, and in an earlier test by 38 in VN."}, "notes": ["The spectrum is that of independent particles, without local fields or spin–orbit coupling. The free electrons' damping isn't calculated, but taken as 0.1 eV. The transitions between bands are smeared by 0.1 eV, and their lifetimes, which would smooth peaks and dips, are left out.", "A reflectance is a flat surface's at normal incidence, and the colour is that of its mirror reflection in daylight. They and ε are means over polarisations. The film is free-standing and has that mean ε, and the sunlight is AM1.5G. The sphere is far smaller than the wavelength, and a value for a range is a mean over photon energy.", "r²SCAN misplaces the f levels of La, so the transitions from or to them are unreliable.", "The lowest plasmon is taken as the first energy at which ε₁ rises through zero with an ε₂ under 2, or under 5 if that zero is sharp. The strongest peak of energy loss can lie far higher. Over 8 eV ε₁ often grazes zero, so the plasmon can be many eV wide, and another zero could have counted. Its energy hasn't been tested against measurement."], "structure": {"cell": {"a": 12.052, "b": 4.524, "c": 11.744, "beta": 113.44}, "sites": [["La", "4i", 0.0885, 0, 0.4055], ["La", "4i", 0.302, 0, 0.8497], ["Ga", "4i", 0.471, 0, 0.2167], ["Sn", "4i", 0.0689, 0, 0.9252], ["Sn", "4i", 0.3446, 0, 0.3635]], "relaxed_in": "r²SCAN", "starting_structure": "a calculated one from the Alexandria database"}, "values": {"unscreened_plasma_energy_of_free_electrons_eV": 1.54, "least_unscreened_plasma_energy_over_polarisations_eV": 1.28, "polarisation_of_plasmon_and_onset": "in the direction in which the crystal conducts best", "lowest_plasmon_eV": 12.95, "interband_onset_eV": null, "reflectance_percent": {"450 nm": 49, "550 nm": 49, "633 nm": 50, "650 nm": 50}, "permittivity_at_633_nm": {"ε1": 7.4, "ε2": 22}, "interband_ε2": {"0.5 eV": 35, "0.75 eV": 28, "1 eV": 25, "1.25 eV": 24, "1.5 eV": 20, "2 eV": 22, "3 eV": 16, "5 eV": 8.5}, "colour_CIELAB": {"L*": 76, "a*": 1, "b*": 0, "C*": 2}, "sunlight_absorbed_by_an_opaque_piece_percent": 49, "daylight_through_a_10_nm_film_percent": 23, "width_of_hyperbolic_range_eV": 0.0, "absorption_of_a_small_sphere_in_water_um2_per_um3": {"400 to 700 nm": 13, "700 to 1350 nm": 4.9}, "mean_interband_ε2_from_800_to_2500_nm": 26}, "ground_state": {"method": "r²SCAN", "program": "dft", "energy_above_hull_meV_per_atom": 28, "magnetic_order": "none"}, "notes_on_the_results": {"notes": ["The free electrons' plasma energy is 1.54 eV (1.7 at 48° from c, 1.6 at 25° from a and 1.3 along b). The plasmon is given for light polarised in the direction in which the crystal conducts best. That polarisation's ε₁ first rises through zero at 0.55 eV, but with an ε₂ of 37 that is too damped to count as a plasmon. The lowest zero that is sharp, or has little loss, is the plasmon at 12.95 eV.", "For light polarised in the direction in which the crystal conducts best, the ε₂ of the transitions between bands is already over 1 at 0.3 eV, the lowest energy that is looked at, so no onset is given. A clear window, in which it stays under 1 just above the plasmon, is looked for only where the plasmon lies under 5 eV.", "At 633 nm, depending on the polarisation, the reflectance runs from 46 to 55%, a contrast of 9 points.", "The absorption of a small sphere of it in water has no strong, clear peak between 0.5 and 5 eV, but rises to 61 μm² per μm³ by 5 eV. The sphere's plasmon needs ε₁ near −3.5 and a small ε₂.", "From 2.80 eV to 3.66 eV, ε₁ is negative for one polarisation and positive for another, and that is the widest of several such stretches. But to count as hyperbolic it has to be larger in size than ε₂ in both, and no such range is 0.05 eV wide. Within that stretch it comes nearest at 3.45 eV, where ε is −2.9 + 15i at 15° from c and 2.4 + 13i at 39° from a."]}, "run_times": {"this_property": ["r²SCAN single point with independent-particle optics (10 atoms, 240 k-points, 192 bands, k·p interpolation between the k-points): 71 s on 16 vCPUs (AMD EPYC)."]}}